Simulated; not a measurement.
{"formula": "In8GaBi2", "space_group": "C2/m", "property": "orbital make-up of the electronic states", "method": {"name": "r²SCAN, with Löwdin's projections of the states", "program": "our DFT code", "known_error": "In our tests on 61 crystals, our DFT code and VASP agreed within 0.05 eV on a centre and 1 point on a share nine times in ten, but another choice of orbitals often changes a share by 10 to 60% of itself, and typically moves a centre by 0.1 eV, or by 0.3 for an early metal's d and 0.7 for a metal's p."}, "notes": ["Our DFT code projects the states on free atoms' orbitals, made orthogonal by Löwdin's method, and our own script averages over energy, so counts and shares are approximate.", "A shell's centre is the mean energy of the middle 80% of its filled states, over all its element's atoms, and its marks are the means around their 10% and 90% points. Its count includes its share of the bonds, so a formally empty shell has one too.", "Energies are from the Fermi level, and states are counted down to −17 eV. A shell may have gaps between its marks, so its centre is a mean and needn't be a level. Weight in a distant band can pull a mark far out, and the centre too.", "Densities of states are of both spins, and are converged to about 5%, except beside narrow peaks and in dips. Those at the Fermi level are averaged over about 0.1 eV, so beside a steep edge they take in its tail.", "The rest of the states lies in shells that aren't named, such as most elements' outer s, or in no orbital, as between the atoms.", "These states are calculated without spin–orbit coupling, which would split Bi 6p and In 5p."], "structure": {"cell": {"a": 13.269, "b": 6.768, "c": 6.916, "beta": 95.42}, "sites": [["In", "4i", 0.2406, 0, 1.0076], ["In", "4i", 0.3594, 0, 0.6504], ["In", "8j", 0.0757, 0.2758, 0.7498], ["Ga", "2a", 0, 0, 0], ["Bi", "4i", 0.142, 0, 0.4094]], "relaxed_in": "r²SCAN", "starting_structure": "a calculated one from the Alexandria database"}, "values": {"filled_shells": {"In 5s": {"electrons_per_atom": 1.3, "centre_eV": -4.8, "lower_mark_eV": -8.1, "upper_mark_eV": -1.2}, "In 5p": {"electrons_per_atom": 1.7, "centre_eV": -3.46, "lower_mark_eV": null, "upper_mark_eV": -0.6}, "Ga 4s": {"electrons_per_atom": 1.2, "centre_eV": -5.89, "lower_mark_eV": -8.9, "upper_mark_eV": -1.5}, "Ga 4p": {"electrons_per_atom": 2.0, "centre_eV": -3.57, "lower_mark_eV": null, "upper_mark_eV": -0.7}, "Bi 6s": {"electrons_per_atom": 1.8, "centre_eV": -10.73, "lower_mark_eV": -11.8, "upper_mark_eV": -4.8}, "Bi 6p": {"electrons_per_atom": 3.1, "centre_eV": -2.63, "lower_mark_eV": -6.2, "upper_mark_eV": -0.6}}, "states_at_the_fermi_level_per_eV_per_atom": 0.44, "mean_states_per_eV_per_atom_in_ranges_from_the_fermi_level": {"−1.5 to 0 eV": 0.46, "−0.3 to 0 eV": 0.45, "0 to 0.3 eV": 0.41, "0 to 1.5 eV": 0.48}, "shares_at_the_fermi_level_percent": {"In 5p": 48, "Bi 6p": 22, "In 5s": 18, "Ga 4p": 5, "Ga 4s": 2, "Bi 6s": 2, "the rest": 2}, "states_at_the_fermi_level_per_eV_per_atom_of_its_element": {"In 5s": 0.11, "In 5p": 0.29, "Ga 4s": 0.11, "Ga 4p": 0.25, "Bi 6s": 0.048, "Bi 6p": 0.54}}, "ground_state": {"method": "r²SCAN", "program": "our DFT code", "energy_above_hull_meV_per_atom": 89, "magnetic_order": "none"}, "notes_on_the_results": {"notes": ["Part of In 5p lies far down, among the s bands, which pull its lower mark down to −8.8 eV, so that isn't given as a value.", "Part of Ga 4p lies far down, among the s bands, which pull its lower mark down to −8.3 eV, so that isn't given as a value.", "Within 1.5 eV of the Fermi level the density of states, per eV and atom and averaged over about 0.1 eV, is highest (0.54) at +0.75 eV. Within 1.5 eV of the Fermi level it is lowest (0.40) at +0.20 eV."]}, "run_times": {"this_property": ["Our DFT code, r²SCAN single point with density of states (11 atoms, 180 k-points, 1,210-point k-mesh for the density of states): 1.8 min on 16 vCPUs (Intel Xeon)."]}}